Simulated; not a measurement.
{"formula": "Au2Se3", "space_group": "C2/c", "property": "orbital make-up of the electronic states", "method": {"name": "r²SCAN+rVV10, with Löwdin's projections of the states", "program": "our DFT code", "known_error": "In our tests on 61 crystals, our DFT code and VASP agreed within 0.05 eV on a centre and 1 point on a share nine times in ten, but another choice of orbitals often changes a share by 10 to 60% of itself, and typically moves a centre by 0.1 eV, or by 0.3 for an early metal's d and 0.7 for a metal's p."}, "notes": ["Our DFT code projects the states on free atoms' orbitals, made orthogonal by Löwdin's method, and our own script averages over energy, so counts and shares are approximate.", "A shell's centre is the mean energy of the middle 80% of its filled states, over all its element's atoms, and its marks are the means around their 10% and 90% points. Its count includes its share of the bonds, so a formally empty shell has one too.", "Energies are from the valence-band top, and states are counted down to −12 eV, or −17 for Se 4p. A shell may have gaps between its marks, so its centre is a mean and needn't be a level. Weight in a distant band can pull a mark far out, and the centre too.", "The shares of the highest filled and the lowest empty state are means over any states that are degenerate with them. Those within 0.3 eV can differ, since a flatter band nearby can outweigh that state.", "The rest of the states lies in shells that aren't named, such as most elements' outer s, or in no orbital, as between the atoms. Most metals' empty p shells aren't projected on, so their neighbours' counts and shares take in part of that weight.", "These states are calculated without spin–orbit coupling, which would split Au 5d and Se 4p."], "caution": "The crystal's structure or ground state is in some doubt; see the notes after the results.", "structure": {"cell": {"a": 14.227, "b": 5.846, "c": 7.311, "beta": 126.14}, "sites": [["Au", "8f", 0.1619, -0.0084, 0.3119], ["Se", "4e", 0, 0.2272, 0.25], ["Se", "8f", 0.1514, 0.2904, 0.052]], "relaxed_in": "r²SCAN+rVV10", "starting_structure": "a calculated one from the Alexandria database"}, "values": {"filled_shells": {"Au 5d": {"electrons_per_atom": 9.3, "centre_eV": -4.69, "lower_mark_eV": -6.4, "upper_mark_eV": -2.9}, "Se 4p": {"electrons_per_atom": 4.4, "centre_eV": -3.13, "lower_mark_eV": -6.5, "upper_mark_eV": -0.6}}, "shares_within_0.3_eV_of_the_valence_band_top_percent": {"Se 4p": 86, "Au 5d": 10, "the rest": 5}, "shares_within_0.3_eV_of_the_conduction_band_bottom_percent": {"Se 4p": 70, "Au 5d": 23, "the rest": 7}, "shares_of_the_highest_filled_state_percent": {"Se 4p": 89, "Au 5d": 7, "the rest": 4}, "shares_of_the_lowest_empty_state_percent": {"Se 4p": 60, "Au 5d": 30, "the rest": 10}}, "ground_state": {"method": "r²SCAN+rVV10", "program": "our DFT code", "energy_above_hull_meV_per_atom": 91, "magnetic_order": "none"}, "notes_on_the_results": {"notes": ["The remaining notes are on the crystal's structure and ground state.", "The crystal's relaxation moved far from the starting structure.", "In r²SCAN+rVV10, a gap as narrow as this crystal's is often half the real one, or less."]}, "run_times": {"this_property": ["Our DFT code, r²SCAN+rVV10 single point with density of states (10 atoms, 180 k-points, 1,089-point k-mesh for the density of states): 41 s on 16 vCPUs (AMD EPYC)."]}}